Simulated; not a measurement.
{"formula": "RbCoRuCl6", "space_group": "C2", "property": "Mössbauer parameters", "of": {"nucleus": "99Ru"}, "method": {"name": "r²SCAN+rVV10", "program": "dft", "known_error": "In our tests its isomer shifts missed 11 measured ones by 0.06 mm/s on average, of a range of 1.9."}, "notes": ["The hyperfine field rests on the calculated magnetic order, leaves out its orbital and dipolar parts, which can be as large, and isn't given as a value. In our tests on two oxides, with parallel spins, it was 0.9 and 2.9 times the measured one.", "The isomer shift is against Ru metal, from the density at the nucleus by a straight line that is fitted to the measured shifts of 11 sites. Four of those are complex ions, which we calculated in salts of our own choice. We haven't compared this nucleus's calculated couplings with measured ones.", "The gradients are those of the magnetic state, whose order, uneven filling of the orbitals or slight distortion can give a site a gradient or an asymmetry that the structure's symmetry forbids.", "The gradient at Ru depends on how its open d shell is filled, which spin–orbit coupling, left out here, can change. In our tests on four salts of Fe with nearly degenerate d orbitals, the splittings were mostly 1.6 to 3 times too large.", "The remaining notes are on the crystal's structure and ground state.", "The crystal's structure is within 0.1 Å of space group P312.", "r²SCAN+U+rVV10 can choose the wrong magnetic order, or give one to a crystal that really has none.", "With a U, an order of the d orbitals can distort a crystal far more than it really does."], "caution": "The crystal's structure or ground state is in some doubt; see the notes after the results.", "structure": {"cell": {"a": 6.212, "b": 10.74, "c": 7.334, "beta": 90.46}, "sites": [["Rb", "2a", 0, 0, 0], ["Co", "2b", 0, 0.6691, 0.5], ["Ru", "2b", 0, 0.3334, 0.5], ["Cl", "4c", 0.1293, 0.4975, 0.689], ["Cl", "4c", 0.1737, 0.1872, 0.6869], ["Cl", "4c", 0.1869, 0.8223, 0.6853]], "relaxed_in": "r²SCAN+U+rVV10 (U = 2.3 eV on Co)", "starting_structure": "a calculated one from the Alexandria database"}, "values": {"sites": {"Ru": {"isomer_shift_mm_per_s": -0.65, "quadrupole_coupling_mm_per_s": -1.49, "Vzz_1e21_V_per_m2": -19.3, "asymmetry": 0.32, "Vzz_axis": "at 81° to its shortest bond (to Cl)", "contact_hyperfine_field_T": null}}}, "ground_state": {"method": "r²SCAN+U+rVV10", "program": "dft", "energy_above_hull_meV_per_atom": 50, "magnetic_order": "antiferromagnetic", "kind_of_order_is_decided_in_this_method": false}, "notes_on_the_results": {"notes": ["The parameters are for atoms at rest. Velocities are for the γ ray of 89.4 keV. They are calculated without the U, on the structure and in the magnetic order that r²SCAN+U+rVV10 gave. The coupling is eQVzz, for the excited level's tabulated quadrupole moment Q of +231 mb (Stone, IAEA, INDC(NDS)-0833, 2021).", "At Ru the calculation gives a contact hyperfine field of size 19.1 T.", "By Löwdin's projections, Ru's d orbitals hold 6.78 electrons, and dxy + dx²−y² − (dxz + dyz)/2 − dz² is −0.61, with z along the axis of Vzz. These counts move charge from anions to cations, so they compare only between sites with like neighbours, and to about 0.03 electron. A positive imbalance makes Vzz more positive, but uneven p orbitals, which aren't counted, often outweigh it.", "The remaining notes are on the crystal's structure and ground state.", "The crystal's relaxation began in space group P312 with 9 atoms in the primitive cell, and didn't keep that symmetry.", "The magnetic order is undecided, since the lowest states are too close to rank with confidence.", "The gap depends on the order: in r²SCAN+U+rVV10 and on the same k-points, another state, with a net moment of 2.0 μB per formula unit, has a gap that is 0.12 eV narrower.", "The electrons with a U may settle in several states, and this is the lowest that a search found in this cell.", "The crystal has moments on Ru, which has no U, and in our tests on such compounds the gap in r²SCAN+U+rVV10 was typically a third of HSE06's.", "The ground state leaves out spin–orbit coupling, which is strong on Ru, and can change or remove the moments, and with them the order and any gap."]}, "run_times": {"this_property": ["r²SCAN+rVV10 single point, 3 runs (18 atoms, spin-polarised): from 74 s (24 k-points) to 3.1 min (80 k-points) on 16 vCPUs (Intel Xeon), summing to 6.5 min.", "r²SCAN+rVV10 single point with electric field gradients (18 atoms, 80 k-points, spin-polarised): 2.4 min on 16 vCPUs (Intel Xeon).", "Together these used 2.4 vCPU-hours."]}}